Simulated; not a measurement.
{"formula": "Ba2CoWO6", "space_group": "Fm-3m", "property": "relaxed structure and ground state", "method": {"name": "RPBE", "program": "dft", "in_general": "The crystal is relaxed with density functional theory in a plane-wave PAW code, using RPBE, a GGA functional, with spin. DFT starts from a learned potential's guess (PET-MAD or PET-OMat) where that lies near the starting structure, and from the starting structure too where the guess goes far. A few collinear magnetic orders are tried wherever a moment survives, and the relaxation keeps the starting symmetry unless such an order lowers it. All this is at 0 K, for perfectly ordered crystals, without zero-point energy, spin–orbit coupling, a Hubbard U or long-range dispersion forces."}, "caution": "Some of these results are doubtful; see the notes after them.", "values": {"volume_Å3_per_atom": 14.03, "density_g_per_cm3": 7.26, "formation_energy_eV_per_atom": -2.13, "band_gap_eV": 0.31, "least_direct_gap_eV": 0.63, "magnetic_order": "antiferromagnetic", "net_spin_moment_μB_per_formula_unit": 0.0, "largest_atomic_spin_moment_μB": 2.54}, "structure": {"cell": {"a": 8.248}, "sites": [["Ba", "8c", 0.25, 0.25, 0.25], ["Co", "4a", 0, 0, 0], ["W", "4b", 0.5, 0.5, 0.5], ["O", "24e", 0.263, 0, 0]], "relaxed_in": "RPBE", "starting_structure": "a measured one from the Crystallography Open Database", "before_relaxation": {"space_group": "Fm-3m", "cell": {"a": 8.108}, "sites": [["Ba", "8c", 0.25, 0.25, 0.25], ["Co", "4a", 0, 0, 0], ["W", "4b", 0.5, 0.5, 0.5], ["O", "24e", 0.2625, 0, 0]]}}, "measured": ["Measured at an unlisted temperature: a = 8.108 Å (Martínez-Lope et al., European Journal of Inorganic Chemistry, page 2463, 2002; COD 4031514). The relaxed volume is 5.3% larger. In the measured cell, the relaxed fractional coordinates put every atom within 0.01 Å of its measured place."], "notes_on_the_results": {"notes": ["Relaxed Ba₂CoWO₆: space group Fm-3m, 10 atoms in the primitive cell, 14.03 Å³ per atom, 7.26 g/cm³", "Neighbours: Ba has 12 O at 2.92 Å [BaO₁₂ cuboctahedron]. Co has 6 O at 2.17 Å [CoO₆ octahedron]. W has 6 O at 1.95 Å [WO₆ octahedron]. O has 1 W at 1.95 Å, 1 Co at 2.17 Å (W–O–Co 180°) and 4 Ba at 2.92 Å. The shortest Ba–Co distance is 3.57 Å and Ba–W 3.57 Å.", "Formation energy: −2.130 eV per atom, from bcc Ba (space group Im-3m), ferromagnetic hcp Co (space group P6_3/mmc), bcc W (space group Im-3m) and O₂ molecules.", "Magnetism: antiferromagnetic, with no net moment. Spins are opposed in half of the Co–Co pairs at 5.83 Å and in all at 8.25 Å. The spins form alternating (111) layers, 4.8 Å apart. The moments within atomic spheres, whose radii are about 0.4 of each atom's shortest bond and so grow with it, are Co ±2.54, O ±0.04 μB.", "This is the lowest state found from eight collinear starts. On the structure to which parallel spins first relaxed, rougher runs with fewer k-points give the states these energies in meV per Co, by the share of Co–Co pairs that are opposed: this order (half at 5.82 Å), −91; parallel, 0; 2/3 at 5.82 Å, +45; no moments, +937. With each relaxed and with the full k-points, this state lies 16.3 meV per Co below parallel spins. In the list, the states at 0, +45 and +937 are metals.", "The starting symmetry leaves electrons in a partly filled degenerate level, which this order's lower symmetry splits. Parallel spins weren't found with the same distortion, so the small difference between the two may hold more than a coupling of the spins, and isn't counted as one.", "This order strains the crystal by up to 0.2%, which is averaged out in the structure above.", "The list is from before parallel spins gained 75 meV per Co, so its differences hold much of that gain, and aren't couplings of the spins.", "Band gap (RPBE): 0.31 eV, indirect. The least direct gap is 0.63 eV. That is in the zone of the magnetic cell, which is twice as large as the crystal's primitive cell and folds its bands."]}, "run_times": {"this_calculation": ["RPBE single point, 12 runs: from 1 s (10 atoms, 5×5×5 k-mesh, light settings) to 15 s (20 atoms, 64 k-points, spin-polarised, light settings) on 4 vCPUs, summing to 80 s.", "RPBE single point, 5 runs (20 atoms, spin-polarised): from 18 s (64 k-points, light settings) to 3.4 min (392 k-points) on 16 vCPUs, summing to 7.0 min.", "RPBE relaxation (10 atoms, 7×7×7 k-mesh, spin-polarised, 5 steps): 41 s on 4 vCPUs (AMD EPYC).", "RPBE relaxation, 6 runs (spin-polarised): from 24 s (10 atoms, 7×7×7 k-mesh, 7 steps) to 6.8 min (20 atoms, 392 k-points, 6 steps) on 16 vCPUs (AMD EPYC), summing to 10 min.", "RPBE single point, with its SCF unconverged (20 atoms, 392 k-points, spin-polarised): 86 s on 16 vCPUs (Intel Xeon).", "RPBE single point with band energies, 4 runs (20 atoms, 392 k-points, spin-polarised): from 44 s (bands at 27 k-points) to 1.7 min (bands at 68 k-points) on 16 vCPUs (AMD EPYC), summing to 4.9 min.", "Together these used 6.4 vCPU-hours."]}}